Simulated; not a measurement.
{"formula": "NaFe2(HPO4)(PO4)", "space_group": "P-1", "property": "magnetic ground state among collinear orders", "method": {"name": "r²SCAN+U (U = 2.5 eV on Fe)", "program": "dft", "known_error": "On oxides and halides with a U in our tests, it told rightly whether a magnet has a net moment or is an antiferromagnet in 158 of 184, missed measured ordered moments by 0.3 μB on average, and gave an order to 10 of 11 that really have none. Its competing phases and elements may have used one too. Put on one zero, their energies agreed within 0.13 meV per atom in nine of ten, but about one magnetic run in fifty ended in another state."}, "notes": ["The moments are spins alone, and a site's is that within a sphere whose radius is about 0.4 of its atom's shortest bond.", "A label such as Fe1 counts that element's sites, in the structure's order.", "In our tests on oxides, the gap in r²SCAN with a U missed measured ones by 0.5 eV on average, and was about as often too wide as too narrow."], "caution": "Some of these results are doubtful; see the notes after them.", "values": {"magnetic_order": "ferrimagnetic", "kind_of_order_is_decided_in_this_method": true, "net_moment_μB_per_formula_unit": 0.0, "site_moments_μB": {"Fe1": 3.36, "Fe2": -3.33, "O1": -0.03, "O3": 0.04, "O5": 0.04, "O7": -0.03, "O8": -0.03}, "list_of_orders": [{"order": "spins opposed in none of the Fe1–Fe1 pairs at 3.45 Å, all of the Fe1–Fe2 pairs at 3.59 Å, all of the Fe1–Fe1 pairs at 4.08 Å and all of the Fe1–Fe2 pairs at 6.71 Å", "energy_meV_per_magnetic_atom": -4.1}, {"order": "spins opposed in none of the Fe1–Fe1 pairs at 3.45 Å, all of the Fe1–Fe2 pairs at 3.59 Å, all of the Fe1–Fe1 pairs at 4.08 Å and none of the Fe1–Fe2 pairs at 6.71 Å", "energy_meV_per_magnetic_atom": -4.1}, {"order": "spins opposed in none of the Fe1–Fe1 pairs at 3.45 Å, all of the Fe1–Fe2 pairs at 3.59 Å and none of the Fe1–Fe1 pairs at 4.08 Å", "energy_meV_per_magnetic_atom": -3.5}, {"order": "spins opposed in all of the Fe1–Fe1 pairs at 3.45 Å, all of the Fe1–Fe2 pairs at 3.59 Å and none of the Fe1–Fe1 pairs at 4.08 Å", "energy_meV_per_magnetic_atom": -3.5}, {"order": "the ground state's order (spins opposed in none of the Fe1–Fe1 pairs at 3.45 Å, all of the Fe1–Fe2 pairs at 3.59 Å and none of the Fe1–Fe1 pairs at 4.08 Å)", "energy_meV_per_magnetic_atom": -3.4}, {"order": "parallel spins", "energy_meV_per_magnetic_atom": 0}]}, "structure": {"cell": {"a": 5.192, "b": 8.501, "c": 8.866, "alpha": 94.53, "beta": 100.69, "gamma": 105.28}, "sites": [["Na", "2i", 0.0745, 0.313, 0.3133], ["Fe", "2i", 0.1839, 0.8804, 0.0931], ["Fe", "2i", 0.2779, 0.396, 0.7271], ["H", "2i", 0.4256, 0.9383, 0.624], ["P", "2i", 0.3517, 0.7473, 0.4263], ["P", "2i", 0.3781, 0.2571, 0.063], ["O", "2i", 0.1001, 0.6005, 0.365], ["O", "2i", 0.2069, 0.2587, 0.899], ["O", "2i", 0.1895, 0.1185, 0.1289], ["O", "2i", 0.3034, 0.8238, 0.584], ["O", "2i", 0.348, 0.7736, 0.9469], ["O", "2i", 0.38, 0.8792, 0.3171], ["O", "2i", 0.3893, 0.3085, 0.5396], ["O", "2i", 0.4167, 0.4178, 0.166]], "relaxed_in": "r²SCAN+U (U = 2.5 eV on Fe)", "starting_structure": "a calculated one from the Materials Project"}, "ground_state": {"method": "r²SCAN+U", "program": "dft", "energy_above_hull_meV_per_atom": 22}, "notes_on_the_results": {"notes": ["By their coarse meshes of k-points, the list's energies can be several meV off.", "Its opposed Fe moments are equal, as in an antiferromagnet, and it counts as ferrimagnetic only because no symmetry relates their sites. Spins are parallel out to 3.45 Å, and opposed in all of the Fe1–Fe2 pairs at 3.59 Å and in none of the Fe1–Fe1 pairs at 4.08 Å.", "No state is clearly lower than this one, of those found from 35 collinear starts. The list's distances and energies, per Fe, are from rougher runs with fewer k-points, on the structure relaxed from parallel spins. With the full k-points, and relaxed only where that promised a gain, this state lies 3.4 meV per Fe below parallel spins. Relaxing this order promised next to no gain, so its structure is the one to which the parallel start relaxed. The list leaves out further states, from −3.4 up.", "The electrons with a U may settle in several states, and this is the lowest that a search found in this cell."]}}